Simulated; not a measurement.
{"conductor": "NiSi2 (fluorite)", "boundary": "Σ9 (111)/(-1-15)[1-10] asymmetric tilt boundary", "disorientation_deg": 38.9, "series": ["The resistance of grain boundaries in NiSi2 (fluorite): the misorientation of the (114) twin, on other planes through [1-10]", "The resistance of the Σ9 (111)/(-1-15)[1-10] asymmetric tilt boundary in cubic conductors"], "method": "Landauer transmission at zero bias between two semi-infinite perfect crystals, from plane-wave PAW DFT in our DFT code, in r²SCAN, PBEsol and LAK (the meta-GGA of Lebeda, Aschebrock and Kümmel), all on one structure. The junction's potential comes from a slab of 291 atoms, with about 15 Å or more of each crystal, k-points that span 38 Å or more, a Gaussian smearing of 0.1 eV and no search for lower electronic states. The program then solved that slab again with Fermi–Dirac occupations at 300 K, on k-points that it chose for an error of 1% in the resistance (168 inequivalent ones in r²SCAN, where the table of runs counts the first run's). Each crystal's potential comes from a bulk run of its own. The plane waves fade out smoothly around 480 eV in r²SCAN, 360 eV in PBEsol and 570 eV in LAK. The conductance per area, G, is averaged over the electrons' energies at 300 K, with the atoms at rest, and is summed over 911 inequivalent k-points in r²SCAN, which the program refined. With G₁ and G₂ the perfect crystals' ballistic conductances, the specific resistance is 1/G − (1/G₁ + 1/G₂)/2, a formula that takes the arriving electrons' directions to be randomised. 1 fΩ m² is 10⁻¹⁵ Ω m².", "structure_found_by": "The clean boundary is flat, ordered and at 0 K. 2,001 trials on interatomic potentials, ranked by the learned potential PET-MAD, proposed its forms, at the crystal's own composition. r²SCAN relaxed the best in a periodic bicrystal, whose boundaries are about 14 Å apart, and this is the lowest that ended soundly, or the simplest that ties with it. It was then set between two perfect crystals at r²SCAN's lattice, which were held at the offset of that bicrystal's grains, and r²SCAN relaxed the 20 Å between them again, in a slab with about 7 Å or more of each.", "tests": "On 15 ordered grain boundaries in 11 conductors, 25 Å of each crystal in the slab changed the resistance by at most 0.5%. Relaxing a region about 10 Å thicker around each of those boundaries changed its resistance by at most 2%. As a second code, SIESTA with TBtrans repeated 200 of our smaller ordered boundaries in PBEsol, on the same structures and by the same formula. Of those, 95 had a guest, and 183 were drawn at random. It gave no result on 2 more. Our DFT code's whole resistance differed from SIESTA's by a median 1.3%, and by at most 20%.", "lab_check": "We found no usable measurement of the resistance of a boundary or fault in such a compound. On elemental metals' clean boundaries this method missed its lab check, as in earlier studies, since real polycrystals resisted up to several times as much.", "doubts": ["Some of these results are doubtful; see the notes after them."], "results": {"r²SCAN": {"specific_resistance_fOhm_m2": 5.59, "conductance_per_fOhm_m2": 0.1348, "perfect_crystal's_ballistic_conductance_per_fOhm_m2": {"lower grain": 0.572, "upper grain": 0.525}, "percent_of_channels_reflected": {"lower grain": 76.4, "upper grain": 74.3}, "percent_that_must_reflect_for_want_of_a_channel_at_the_same_wavevector_of_this_cell": {"lower grain": 15.0, "upper grain": 7.0}, "program's_estimate_of_the_k_sum's_error_in_the_conductance_percent": 0.8}, "PBEsol": {"specific_resistance_fOhm_m2": 4.84, "conductance_per_fOhm_m2": 0.1528, "perfect_crystal's_ballistic_conductance_per_fOhm_m2": {"lower grain": 0.612, "upper grain": 0.562}, "percent_of_channels_reflected": {"lower grain": 75.1, "upper grain": 72.8}, "percent_that_must_reflect_for_want_of_a_channel_at_the_same_wavevector_of_this_cell": {"lower grain": 14.0, "upper grain": 6.0}, "program's_estimate_of_the_k_sum's_error_in_the_conductance_percent": 0.8}, "LAK": {"specific_resistance_fOhm_m2": 6.04, "conductance_per_fOhm_m2": 0.126, "perfect_crystal's_ballistic_conductance_per_fOhm_m2": {"lower grain": 0.551, "upper grain": 0.506}, "percent_of_channels_reflected": {"lower grain": 77.1, "upper grain": 75.1}, "percent_that_must_reflect_for_want_of_a_channel_at_the_same_wavevector_of_this_cell": {"lower grain": 15.0, "upper grain": 8.0}, "program's_estimate_of_the_k_sum's_error_in_the_conductance_percent": 0.8}}, "range_across_methods_as_percent_of_their_mean": 21.9, "resistivity_that_one_such_boundary_across_a_line_every_10_nm_would_add_uOhm_cm": {"r²SCAN": 55.9, "PBEsol": 48.4, "LAK": 60.4}, "copper_calculated_likewise": {"boundary": "Σ5 (210)[001] symmetric tilt boundary", "specific_resistance_fOhm_m2": {"r²SCAN": 0.142, "PBEsol": 0.14, "LAK": 0.146}, "this_boundary's_over_that": {"r²SCAN": 39, "PBEsol": 35, "LAK": 41}}, "the_boundary": {"about": "In r²SCAN, for the clean boundary in the periodic bicrystal. A bond joins unlike atoms within 2.92 Å. An atom is disturbed if its neighbours lie, as a root mean square, over a tenth of the shortest bond from their places in either grain.", "lattice_constants_A": [5.386, 5.386, 5.386], "energy_J_m2": 0.74, "excess_volume_A3_per_A2": 0.54, "repeat's_area_A2": 75.4, "the_boundary's_plane_is": "no mirror or glide plane", "disturbed_atoms_per_nm2": 54.4, "net_bonds_missing_per_nm2": 14.6, "shortest_distances_A": {"bicrystal": {"Ni–Ni": 2.45, "Ni–Si": 2.15, "Si–Si": 2.34}, "bulk": {"Ni–Ni": 3.81, "Ni–Si": 2.33, "Si–Si": 2.69}}}, "its_electrons": {"method": "r²SCAN", "percent_reflected_at_0.15_eV_below_the_Fermi_level_at_it_and_0.15_eV_above": [70, 75, 79], "least_and_most_Bader_charge_e": {"between_the_crystals": {"Si": [0.23, 0.66], "Ni": [-1.06, -0.58]}, "in_the_lower_crystal": {"Si": 0.49, "Ni": -0.99}}}, "structure": {"repeat_in_the_plane_A": [[7.6171, 0.0, 0.0], [1.9043, 9.8949, 0.0]], "lower_crystal": {"fills_the_heights_below_A": 4.16, "vectors_A": [[1.9043, -3.2983, 0.0], [3.8085, 0.0, 0.0], [1.9043, -1.0994, 3.1097]], "atoms_A": [["Ni", 7.617, 7.696, -0.504], ["Si", 7.617, 7.696, 1.828], ["Si", 7.617, 7.696, 6.492]]}, "atoms_between_A": [["Si", 1.905, 6.593, 4.939], ["Si", 5.714, 6.595, 4.941], ["Si", 3.81, 3.3, 4.931], ["Si", 7.618, 3.3, 4.931], ["Si", 5.714, -0.003, 4.942], ["Si", 1.905, -0.003, 4.942], ["Ni", 3.81, 5.49, 5.718], ["Ni", 7.619, 5.489, 5.721], ["Ni", 5.715, 2.207, 5.7], ["Ni", 1.906, 2.207, 5.7], ["Ni", 1.906, 8.788, 5.726], ["Ni", 5.714, 8.791, 5.731], ["Si", 7.619, 7.683, 6.505], ["Si", 3.811, 7.683, 6.504], ["Si", 1.907, 4.398, 6.497], ["Si", 5.713, 4.398, 6.498], ["Si", 3.811, 1.109, 6.463], ["Si", 7.619, 1.106, 6.463], ["Si", 1.905, 2.213, 8.034], ["Si", 5.711, 2.213, 8.034], ["Si", 3.808, 5.492, 8.06], ["Si", 7.616, 5.49, 8.064], ["Si", 1.903, 8.79, 8.067], ["Si", 5.713, 8.792, 8.072], ["Ni", 3.808, 1.122, 8.765], ["Ni", 7.617, 1.119, 8.761], ["Ni", 1.908, 4.399, 8.82], ["Ni", 5.707, 4.399, 8.821], ["Ni", 3.808, 7.673, 8.838], ["Ni", 7.616, 7.672, 8.841], ["Si", 5.712, 0.013, 9.527], ["Si", 1.905, 0.013, 9.529], ["Si", 7.617, 3.306, 9.607], ["Si", 3.808, 3.307, 9.631], ["Si", 1.905, 6.582, 9.648], ["Si", 5.712, 6.582, 9.648], ["Si", 7.615, 1.158, 11.15], ["Si", 3.807, 1.152, 11.161], ["Si", 1.915, 4.396, 11.212], ["Si", 5.698, 4.395, 11.213], ["Si", 3.806, 7.703, 11.224], ["Si", 7.616, 7.699, 11.228], ["Ni", 5.71, 0.034, 11.751], ["Ni", 1.904, 0.036, 11.753], ["Ni", 7.616, 3.345, 11.863], ["Ni", 3.807, 3.315, 11.914], ["Ni", 1.908, 6.61, 11.949], ["Ni", 5.707, 6.61, 11.948], ["Si", 5.712, 8.925, 12.572], ["Si", 1.903, 8.932, 12.575], ["Si", 5.707, 2.162, 12.767], ["Si", 1.908, 2.162, 12.768], ["Si", 7.616, 5.462, 12.844], ["Si", 3.807, 5.446, 12.857], ["Ni", 7.617, 2.407, 14.132], ["Si", 5.698, 6.526, 14.273], ["Si", 1.918, 6.527, 14.275], ["Si", 1.905, 8.889, 14.91], ["Si", 5.71, 8.885, 14.911], ["Ni", 7.615, 5.541, 15.17], ["Ni", 3.808, 5.462, 15.17], ["Si", 1.865, 1.613, 15.288], ["Si", 5.75, 1.621, 15.289], ["Si", 3.807, 3.205, 15.741], ["Si", 7.616, 3.417, 16.027], ["Ni", 3.81, 9.332, 16.167], ["Ni", 7.613, 9.343, 16.166], ["Si", 1.913, 5.184, 16.422], ["Si", 5.702, 5.19, 16.424], ["Si", 3.808, 7.088, 16.821], ["Si", 7.615, 7.113, 16.845], ["Ni", 1.912, 3.021, 17.281], ["Ni", 5.704, 3.03, 17.283], ["Si", 1.902, 8.943, 17.438], ["Si", 5.713, 8.949, 17.44], ["Si", 1.902, 0.833, 17.957], ["Si", 5.713, 0.841, 17.959], ["Ni", 1.903, 6.736, 18.215], ["Ni", 5.712, 6.741, 18.219], ["Si", 3.808, 2.683, 18.476], ["Si", 7.616, 2.664, 18.493], ["Si", 1.916, 4.545, 18.989], ["Si", 5.7, 4.551, 18.991], ["Ni", 3.808, 0.491, 19.297], ["Ni", 7.616, 0.483, 19.298], ["Si", 7.616, 6.373, 19.463], ["Si", 3.807, 6.374, 19.462], ["Si", 1.903, 8.182, 20.012], ["Si", 5.712, 8.189, 20.012], ["Ni", 7.617, 4.176, 20.273], ["Ni", 3.808, 4.184, 20.293], ["Si", 5.71, 0.133, 20.54], ["Si", 1.905, 0.134, 20.539], ["Si", 3.808, 1.986, 21.052], ["Si", 7.617, 1.981, 21.058], ["Ni", 7.616, 7.828, 21.303], ["Ni", 3.808, 7.829, 21.303], ["Si", 1.903, 3.815, 21.564], ["Si", 5.713, 3.815, 21.564], ["Si", 7.617, 5.644, 22.072], ["Si", 3.808, 5.65, 22.082], ["Ni", 5.712, 1.621, 22.345], ["Ni", 1.905, 1.621, 22.345], ["Si", 1.904, 7.476, 22.589], ["Si", 5.712, 7.477, 22.589], ["Si", 7.617, 9.313, 23.101], ["Si", 3.809, 9.314, 23.102], ["Ni", 5.715, 5.284, 23.368], ["Ni", 1.902, 5.284, 23.369], ["Si", 7.617, 1.26, 23.634], ["Si", 3.808, 1.261, 23.633], ["Si", 5.713, 3.091, 24.157], ["Si", 1.904, 3.091, 24.157], ["Ni", 5.713, 8.956, 24.386], ["Ni", 1.904, 8.955, 24.386]], "upper_crystal": {"fills_the_heights_above_A": 24.528, "vectors_A": [[3.8085, 0.0, 0.0], [1.9043, 9.8949, 0.0], [0.0, 3.6648, 1.0366]], "atoms_A": [["Ni", 5.713, -2.031, 21.289], ["Si", 5.713, -4.23, 22.066], ["Si", 5.713, -8.627, 23.621]]}}, "notes_on_the_results": {"doubts": ["Few or none of the search's random starts led straight to this form, so a lower one may well exist."]}, "run_times": ["r²SCAN relaxation between two leads, in our DFT code (197 atoms): 19 s on one H200.", "r²SCAN transmission in our DFT code (291 atoms): 2,491 s on one H200.", "PBEsol transmission in our DFT code (291 atoms): 984 s on one H200.", "LAK transmission in our DFT code (291 atoms): 3,862 s on one H200."]}